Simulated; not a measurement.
{"material": "Li(110) on LaB₆(111) (calcium hexaboride structure)", "family": "metal films on borides", "design": {"metal": "Li(110)", "substrate": "LaB6(111)"}, "interface": "Li(110) on LaB₆(111) (calcium hexaboride structure)", "metal_structure": "bcc", "model": "A clean film on a clean face, at 0 K. It is strained to a common cell with at least six of its atoms to a layer, and never to a smaller one or a multiple of that, even where the two lattices match, so it usually meets the face at many different sites. The work of adhesion is the work to part them, or twice the metal's surface energy if that is less. The contact angle follows from it by the Young–Dupré equation.", "method": "r²SCAN+rVV10 with PAW at 450 eV, in the DFT code. The learned potential PET-MAD searched for the face's reconstruction and the film's placing, and DFT relaxed the lowest that it found, with the ceramic's lower half held and the film's outer layers rigid. There is no dipole correction. Each material's crystal and surface energy, and an insulator's band edges, were calculated once beforehand, and aren't among this design's timed runs.", "check_against_measurements": {"summary": "The work of adhesion was compared with published wetting, mostly read at second hand (Samsonov 1973, Passerone 2006 and 2007, and others). Nearly all is of liquid drops, whose works were divided by 0.78, the median ratio of the liquids' measured tensions to the calculated surface energies. On 18 pairs, changes were 1.21 J/m² off, against 1.36 for predicting none. All 18 were calculated to wet fully, though 13 were measured at over 90°, perhaps on oxidised faces. Each value is then twice the metal's surface energy, whatever the substrate. With one disputed pair, Cu on TiB₂, the method is no better than predicting no change. The height is unchecked. Those pairs are all on TiB₂, ZrB₂ and HfB₂, so the other borides are unchecked, as are films of Sb, Bi and compounds.", "properties": {"work of adhesion": {"bar": "missed, with an error in a change of 1.21 J/m² where at most 0.45 was allowed, and 55% of signs right where 80% were needed", "least_change_taken_as_resolved": "1.3 J/m²"}}}, "caution": "Some of these results are doubtful; see the notes after them.", "work_of_adhesion_J_per_m2": 1.1, "work_to_part_J_per_m2": 1.4, "work_to_part_before_sides_relax_J_per_m2": 1.83, "work_to_part_by_PET_MAD_J_per_m2": 1.3, "given_back_as_sides_relax_J_per_m2": {"film": 0.3, "ceramic": 0.13}, "contact_angle_degrees": 0, "metal_surface_energy_J_per_m2": 0.55, "ceramic_surface_energy_mean_of_both_faces_J_per_m2": 1.83, "first_layer_above_highest_ceramic_atom_angstrom": 1.75, "first_layer_to_nearest_ceramic_atom": {"Li–B": {"least_angstrom": 2.23, "mean_angstrom": 2.35, "film_atoms": 10, "film_atoms_near_the_least": 10, "near_means_within_angstrom": 0.35}, "Li–La": {"least_angstrom": 3.24, "mean_angstrom": 3.45, "film_atoms": 10, "film_atoms_near_the_least": 7, "near_means_within_angstrom": 0.35}}, "in_the_top_angstrom_of_a_cell_of_the_bare_face": "6 B and 1 La", "area_angstrom2": 89.4, "film_principal_strains": [0.0337, 0.0129], "angle_as_laid_between_film_shortest_in_plane_bond_and_face_shortest_repeat_degrees": 19.1, "k_mesh": [5, 2, 1], "crystals": ["LaB₆ is indexed in Pm-3m, with a = 4.147 Å, as DFT relaxed it. It started from the Crystallography Open Database's entry 2104747, which PET-MAD relaxed first."], "structure_relaxed_by_PET_MAD": {"cell_angstrom": [[5.864, 0.0, 0.0], [2.932, 15.236, 0.0], [0.0, 0.0, 28.429]], "elements": ["B", "B", "B", "B", "B", "B", "B", "B", "B", "La", "La", "La", "B", "B", "B", "B", "B", "B", "B", "B", "B", "B", "B", "B", "B", "B", "B", "B", "B", "B", "La", "La", "La", "B", "B", "B", "B", "B", "B", "B", "B", "B", "B", "B", "B", "B", "B", "B", "B", "B", "B", "La", "La", "La", "B", "B", "B", "B", "B", "B", "B", "B", "B", "B", "B", "B", "B", "B", "B", "B", "B", "B", "La", "La", "La", "B", "B", "B", "B", "B", "B", "B", "B", "B", "Li", "Li", "Li", "Li", "Li", "Li", "Li", "Li", "Li", "Li", "Li", "Li", "Li", "Li", "Li", "Li", "Li", "Li", "Li", "Li", "Li", "Li", "Li", "Li", "Li", "Li", "Li", "Li", "Li", "Li", "Li", "Li", "Li", "Li", "Li", "Li", "Li", "Li", "Li", "Li"], "positions_angstrom": [[3.741, 4.613, 5.5], [6.673, 9.692, 5.5], [3.741, 14.77, 5.5], [5.865, 0.933, 5.501], [2.933, 6.012, 5.501], [5.865, 11.091, 5.501], [2.125, 4.612, 5.502], [5.057, 9.691, 5.502], [7.989, 14.77, 5.502], [2.932, 1.693, 5.956], [5.864, 6.772, 5.956], [2.932, 11.85, 5.956], [4.993, 3.889, 6.272], [2.061, 8.968, 6.272], [4.993, 14.047, 6.272], [5.864, 2.379, 6.272], [2.932, 7.458, 6.272], [5.864, 12.537, 6.272], [0.872, 3.889, 6.273], [3.804, 8.968, 6.273], [6.736, 14.047, 6.273], [0.881, 2.876, 7.732], [3.814, 7.955, 7.732], [6.746, 13.034, 7.732], [5.864, 4.404, 7.731], [2.932, 9.483, 7.731], [5.864, 14.561, 7.731], [4.982, 2.877, 7.731], [2.05, 7.955, 7.731], [4.982, 13.034, 7.731], [2.934, 15.234, 8.316], [2.934, 5.076, 8.316], [5.866, 10.155, 8.316], [2.052, 2.201, 8.723], [4.984, 7.28, 8.723], [7.917, 12.358, 8.723], [2.932, 0.677, 8.723], [5.864, 5.756, 8.723], [2.932, 10.834, 8.723], [3.812, 2.201, 8.723], [6.744, 7.28, 8.723], [3.812, 12.358, 8.723], [3.808, 1.186, 10.176], [6.741, 6.265, 10.178], [3.811, 11.344, 10.169], [2.93, 2.707, 10.173], [5.864, 7.786, 10.172], [2.932, 12.863, 10.168], [2.054, 1.183, 10.173], [4.988, 6.262, 10.174], [7.921, 11.342, 10.167], [5.863, 3.378, 10.754], [2.932, 8.457, 10.747], [5.874, 13.535, 10.805], [4.985, 0.501, 11.167], [2.056, 5.585, 11.168], [4.992, 10.666, 11.157], [2.934, 4.068, 11.157], [5.868, 9.148, 11.15], [2.928, 14.218, 11.159], [0.876, 0.496, 11.16], [3.809, 5.58, 11.16], [6.743, 10.664, 11.151], [3.813, 4.564, 12.617], [6.751, 9.647, 12.601], [3.817, 14.713, 12.62], [5.866, 1.0, 12.627], [2.935, 6.087, 12.629], [5.872, 11.176, 12.62], [2.055, 4.569, 12.626], [4.993, 9.652, 12.615], [7.91, 14.719, 12.623], [2.898, 1.709, 12.944], [5.834, 6.787, 12.952], [2.941, 11.842, 12.921], [5.014, 3.86, 13.533], [2.087, 8.947, 13.518], [5.014, 14.011, 13.551], [5.866, 2.425, 13.473], [2.938, 7.514, 13.469], [5.876, 12.567, 13.541], [0.824, 3.85, 13.463], [3.762, 8.939, 13.466], [6.705, 14.025, 13.548], [10.661, 22.78, 15.626], [9.06, 19.946, 15.603], [8.822, 15.16, 14.635], [7.352, 12.694, 15.68], [5.972, 10.086, 14.62], [11.874, 20.229, 14.681], [13.591, 17.656, 15.636], [11.73, 15.072, 15.666], [10.439, 12.629, 15.652], [11.94, 25.091, 15.64], [11.197, 23.878, 18.295], [10.613, 20.828, 18.011], [10.232, 17.696, 17.635], [9.387, 14.661, 17.783], [8.914, 11.643, 18.079], [7.907, 22.392, 17.507], [7.403, 19.332, 18.105], [6.944, 16.189, 18.12], [6.176, 13.242, 18.28], [5.784, 10.244, 17.742], [9.699, 22.948, 20.473], [9.112, 19.9, 20.473], [8.526, 16.853, 20.473], [7.94, 13.806, 20.473], [7.353, 10.759, 20.473], [12.338, 21.424, 20.473], [11.751, 18.377, 20.473], [11.165, 15.33, 20.473], [10.578, 12.282, 20.473], [12.924, 24.471, 20.473], [11.312, 23.71, 22.929], [10.725, 20.662, 22.929], [10.139, 17.615, 22.929], [9.552, 14.568, 22.929], [8.966, 11.52, 22.929], [8.086, 22.186, 22.929], [7.5, 19.139, 22.929], [6.913, 16.091, 22.929], [6.327, 13.044, 22.929], [5.74, 9.997, 22.929]]}, "structure_relaxed_by_DFT": {"cell_angstrom": [[5.864, 0.0, 0.0], [2.932, 15.236, 0.0], [0.0, 0.0, 28.429]], "elements": ["B", "B", "B", "B", "B", "B", "B", "B", "B", "La", "La", "La", "B", "B", "B", "B", "B", "B", "B", "B", "B", "B", "B", "B", "B", "B", "B", "B", "B", "B", "La", "La", "La", "B", "B", "B", "B", "B", "B", "B", "B", "B", "B", "B", "B", "B", "B", "B", "B", "B", "B", "La", "La", "La", "B", "B", "B", "B", "B", "B", "B", "B", "B", "B", "B", "B", "B", "B", "B", "B", "B", "B", "La", "La", "La", "B", "B", "B", "B", "B", "B", "B", "B", "B", "Li", "Li", "Li", "Li", "Li", "Li", "Li", "Li", "Li", "Li", "Li", "Li", "Li", "Li", "Li", "Li", "Li", "Li", "Li", "Li", "Li", "Li", "Li", "Li", "Li", "Li", "Li", "Li", "Li", "Li", "Li", "Li", "Li", "Li", "Li", "Li", "Li", "Li", "Li", "Li"], "positions_angstrom": [[3.741, 4.613, 5.5], [6.673, 9.692, 5.5], [3.741, 14.77, 5.5], [5.865, 0.933, 5.501], [2.933, 6.012, 5.501], [5.865, 11.091, 5.501], [2.125, 4.612, 5.502], [5.057, 9.691, 5.502], [7.989, 14.77, 5.502], [2.932, 1.693, 5.956], [5.864, 6.772, 5.956], [2.932, 11.85, 5.956], [4.993, 3.889, 6.272], [2.061, 8.968, 6.272], [4.993, 14.047, 6.272], [5.864, 2.379, 6.272], [2.932, 7.458, 6.272], [5.864, 12.537, 6.272], [0.872, 3.889, 6.273], [3.804, 8.968, 6.273], [6.736, 14.047, 6.273], [0.881, 2.876, 7.732], [3.814, 7.955, 7.732], [6.746, 13.034, 7.732], [5.864, 4.404, 7.731], [2.932, 9.483, 7.731], [5.864, 14.561, 7.731], [4.982, 2.877, 7.731], [2.05, 7.955, 7.731], [4.982, 13.034, 7.731], [2.934, 15.234, 8.316], [2.934, 5.076, 8.316], [5.866, 10.155, 8.316], [2.052, 2.201, 8.723], [4.984, 7.28, 8.723], [7.917, 12.358, 8.723], [2.932, 0.677, 8.723], [5.864, 5.756, 8.723], [2.932, 10.834, 8.723], [3.812, 2.201, 8.723], [6.744, 7.28, 8.723], [3.812, 12.358, 8.723], [3.813, 1.181, 10.167], [6.748, 6.262, 10.168], [3.819, 11.34, 10.161], [2.929, 2.712, 10.165], [5.863, 7.792, 10.162], [2.93, 12.869, 10.16], [2.046, 1.181, 10.164], [4.981, 6.262, 10.165], [7.916, 11.339, 10.159], [5.857, 3.385, 10.647], [2.929, 8.461, 10.642], [5.867, 13.539, 10.686], [4.976, 0.501, 11.155], [2.048, 5.588, 11.159], [4.989, 10.669, 11.148], [2.94, 4.063, 11.142], [5.875, 9.144, 11.135], [2.93, 14.213, 11.142], [0.88, 0.494, 11.143], [3.819, 5.578, 11.146], [6.754, 10.659, 11.137], [3.827, 4.558, 12.597], [6.763, 9.642, 12.585], [3.831, 14.705, 12.59], [5.865, 1.002, 12.599], [2.937, 6.092, 12.604], [5.88, 11.188, 12.592], [2.054, 4.566, 12.601], [4.997, 9.65, 12.594], [7.904, 14.712, 12.597], [2.886, 1.714, 12.914], [5.826, 6.797, 12.924], [2.941, 11.835, 12.878], [5.023, 3.861, 13.542], [2.1, 8.952, 13.525], [5.016, 14.015, 13.559], [5.878, 2.422, 13.452], [2.951, 7.516, 13.446], [5.888, 12.564, 13.542], [0.832, 3.839, 13.442], [3.771, 8.936, 13.45], [6.71, 14.022, 13.551], [10.728, 22.791, 15.557], [9.106, 19.904, 15.542], [8.829, 15.132, 14.634], [7.323, 12.71, 15.624], [6.02, 10.099, 14.636], [11.925, 20.198, 14.704], [13.656, 17.673, 15.566], [11.706, 15.066, 15.617], [10.463, 12.656, 15.586], [12.009, 25.033, 15.578], [11.204, 23.876, 18.201], [10.612, 20.855, 17.892], [10.255, 17.67, 17.529], [9.315, 14.637, 17.628], [8.916, 11.625, 17.938], [7.966, 22.452, 17.28], [7.356, 19.397, 17.946], [6.947, 16.241, 18.021], [6.177, 13.29, 18.2], [5.796, 10.282, 17.6], [9.695, 22.966, 20.379], [9.109, 19.918, 20.379], [8.522, 16.871, 20.379], [7.936, 13.824, 20.379], [7.35, 10.776, 20.379], [12.334, 21.442, 20.379], [11.748, 18.395, 20.379], [11.162, 15.347, 20.379], [10.575, 12.3, 20.379], [12.921, 24.489, 20.379], [11.308, 23.727, 22.836], [10.722, 20.68, 22.836], [10.135, 17.633, 22.836], [9.549, 14.586, 22.836], [8.962, 11.538, 22.836], [8.083, 22.204, 22.836], [7.496, 19.156, 22.836], [6.91, 16.109, 22.836], [6.323, 13.062, 22.836], [5.737, 10.015, 22.836]]}, "work_of_adhesion_is_capped": "The calculated work to part is larger than the metal's own work of cohesion, so the work of adhesion is the latter. The work to part is the interface's, and a margin of under about 0.1 J/m² doesn't settle which would break first.", "notes_on_the_results": {"warnings": ["The first layer's atoms have moved sideways against one another by 1.1 Å in rms, so that layer has turned or rearranged under the rest of the film, and the results are for that structure. In PET-MAD this placing takes 1.30 J/m² to part, against a median of 1.27 for all 16."]}, "run_times": ["search of a film's placings with PET-MAD (124 atoms): 120 s on 16 vCPUs (AMD EPYC).", "r²SCAN+rVV10 relaxation of a slab, 6 runs (40 to 124 atoms): 37 to 509 s each on 16 vCPUs (Intel Xeon)."]}